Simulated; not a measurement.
{"formula": "TiTa2VC4", "space_group": "P2/m", "property": "magnetic ground state among collinear orders", "method": {"name": "r²SCAN", "program": "dft", "known_error": "On metals of V to Ni other than oxides and halides in our tests, it told rightly whether a magnet has a net moment or is an antiferromagnet in 82 of 96, made strong magnets' net moments 14% too large on average, and gave moments to 13 of 22 that have no magnetic order. Its competing phases and elements may have used any of our builds. Put on one zero, their energies agreed within 0.13 meV per atom in nine of ten, but about one magnetic run in fifty ended in another state."}, "notes": ["The moments are spins alone, and a site's is that within a sphere whose radius is about 0.4 of its atom's shortest bond.", "The values with spin–orbit coupling rest on a further run, with no atom moved and the spins started along c. All the others leave it out.", "Plain r²SCAN's moments in the antiferromagnetic metals that we tested were about right where the measured ones are large, but 1 to 2 μB too high where those are about 2 μB or less. Plain r²SCAN also gives moments, small or large, to many metals that have no magnetic order."], "caution": "Some of these results are doubtful; see the notes after them.", "values": {"magnetic_order": "antiferromagnetic", "kind_of_order_is_decided_in_this_method": true, "net_moment_μB_per_formula_unit": 0.0, "site_moments_μB": {"V": [0.73, -0.73]}, "with_spin_orbit": {"sizes_of_spin_moments_μB": {"V": 0.68}}, "without_it_on_the_same_k_points": {"sizes_of_spin_moments_μB": {"V": 0.68}}, "list_of_orders": [{"order": "spins opposed in all of the V–V pairs at 3.09 Å, all at 5.32 Å and all at 5.36 Å", "energy_meV_per_magnetic_atom": -18.0}, {"order": "the ground state's order (spins opposed in all of the V–V pairs at 3.09 Å, none at 5.32 Å and none at 5.36 Å)", "energy_meV_per_magnetic_atom": -17.3}, {"order": "spins opposed in half of the V–V pairs at 3.09 Å, none at 5.32 Å and none at 5.36 Å (0.5 μB on V)", "energy_meV_per_magnetic_atom": -5.0}, {"order": "spins opposed in none of the V–V pairs at 3.09 Å, all at 5.32 Å and all at 5.36 Å (0.4 μB on V)", "energy_meV_per_magnetic_atom": -2.6}, {"order": "parallel spins (0.6 μB on V)", "energy_meV_per_magnetic_atom": 0}]}, "structure": {"cell": {"a": 5.318, "b": 3.1, "c": 5.357, "beta": 109.55}, "sites": [["Ti", "1a", 0, 0, 0], ["Ta", "1e", 0.5, 0.5, 0], ["Ta", "1g", 0.5, 0, 0.5], ["V", "1f", 0, 0.5, 0.5], ["C", "2m", 0.2435, 0, 0.7466], ["C", "2n", 0.2446, 0.5, 0.2498]], "relaxed_in": "r²SCAN", "starting_structure": "a calculated one from the Alexandria database"}, "ground_state": {"method": "r²SCAN", "program": "dft", "energy_above_hull_meV_per_atom": 53}, "notes_on_the_results": {"notes": ["By their coarse meshes of k-points, the list's energies can be several meV off.", "Spins are opposed in all of the V–V pairs at 3.10 Å. The spins form alternating (010) layers, 3.1 Å apart.", "This is the lowest state found from 11 collinear starts. The list's distances and energies, per V, are from rougher runs with fewer k-points, on the structure relaxed from parallel spins. With the two compared states relaxed and with the full k-points, this state lies 9.5 meV per V below parallel spins. The order that is lowest in the list has no final run to set against this one, so the pattern of the opposed spins is in doubt. The list leaves out further states, from +3.6 up."]}}